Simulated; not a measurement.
{"formula": "Tc3Te4Cl", "space_group": "P-1", "property": "relaxed structure and formation energy", "method": {"name": "r²SCAN+rVV10", "program": "dft", "known_error": "On layered crystals in our tests, it missed measured formation enthalpies by 0.08 eV per atom and volumes by 1.9% on average. Its competing phases and elements may have used any of our builds. Put on one zero, their energies agreed within 0.13 meV per atom in nine of ten, but about one magnetic run in fifty ended in another state."}, "notes": ["The values with spin–orbit coupling rest on a further run, with no atom moved. All the others leave it out.", "The hull is built from a list of measured and predicted phases of these elements, in the same method. Most of those were relaxed by a learned potential and then loosely by DFT, which in a few left the potential's cell as it was.", "In our tests the cohesive energies of 22 transition metals missed by 0.4 eV per atom on average, and a compound carries its elements' errors in proportion.", "The density takes Tc's mass number as 98.", "A label such as Tc1 counts that element's sites, in the structure's order.", "The formation energy is relative to hcp Tc, trigonal Te and Cl₂ molecules.", "Our list of phases has no other structure of this formula, so none was compared.", "Technetium has no stable isotope, so this crystal is radioactive.", "Its two gaps alone don't show whether spin–orbit coupling has inverted the bands.", "With spin–orbit coupling a gap in r²SCAN+rVV10 is usually too narrow, unless the bands are inverted, so it needn't be nearer the real one than the gap without."], "caution": "Some of these results are doubtful; see the notes after them.", "values": {"formation_energy_eV_per_atom": -0.474, "energy_above_hull_meV_per_atom": 0, "cohesive_energy_eV_per_atom": 4.38, "band_gap_eV": 0.26, "gap_is_direct": false, "least_direct_gap_eV": 0.32, "density_g_per_cm3": 6.98, "volume_Å3_per_atom": 24.97, "magnetic_order": "none", "formation_energy_with_spin_orbit_eV_per_atom": -0.465, "band_gap_with_spin_orbit_eV": 0.13, "least_direct_gap_with_spin_orbit_eV": 0.18, "dimensions_of_bonding": 2, "is_polar": false, "nearest_neighbours_Å": {"Tc–Cl": 2.4, "Tc–Tc": 2.64, "Tc–Te": 2.67}, "neighbours": {"Tc1 and Tc3": "4 Tc at 2.64 to 2.70 Å and 5 Te at 2.67 to 2.78 Å", "Tc2": "1 Cl at 2.40 Å, 4 Tc at 2.64 to 2.70 Å and 4 Te (1 at 2.67, 1 at 2.68 and 2 at 2.69 Å)", "Te1 and Te2": "3 Tc at 2.67 to 2.69 Å", "Te3 and Te4": "4 Tc at 2.68 to 2.78 Å", "Cl": "1 Tc at 2.40 Å"}, "lowest_mixture_of_other_formulas": [{"formula": "TcTe2", "space_group": "P-1", "share_of_atoms": 0.75, "formation_energy_eV_per_atom": -0.302, "structure_is_by_analogy": true}, {"formula": "TcCl3", "space_group": "R-3m", "share_of_atoms": 0.167, "formation_energy_eV_per_atom": -0.983, "structure_is_from": "the Materials Project"}, {"formula": "Tc", "share_of_atoms": 0.083}], "energy_above_that_mixture_meV_per_atom": -84}, "structure": {"cell": {"a": 6.998, "b": 7.023, "c": 9.086, "alpha": 75.72, "beta": 67.48, "gamma": 85.81}, "sites": [["Tc", "2i", 0.1095, 0.2568, 0.4635], ["Tc", "2i", 0.1675, 0.6307, 0.2815], ["Tc", "2i", 0.2084, 0.5359, 0.5728], ["Te", "2i", 0.0745, 0.3443, 0.1708], ["Te", "2i", 0.1561, 0.1643, 0.7513], ["Te", "2i", 0.2855, 0.9061, 0.3908], ["Te", "2i", 0.4933, 0.4175, 0.3057], ["Cl", "2i", 0.3732, 0.7966, 0.0052]], "relaxed_in": "r²SCAN+rVV10", "before_relaxation": {"source": "a guess, made by putting other elements into another crystal's structure, and relaxing or resizing it with learned potentials", "space_group": "P-1", "cell": {"a": 7.058, "b": 7.085, "c": 9.306, "alpha": 77.57, "beta": 69.97, "gamma": 85.25}, "sites": [["Tc", "2i", 0.1046, 0.2578, 0.4648], ["Tc", "2i", 0.1535, 0.6198, 0.2904], ["Tc", "2i", 0.2133, 0.5361, 0.5673], ["Te", "2i", 0.05, 0.3303, 0.1873], ["Te", "2i", 0.1757, 0.1737, 0.7364], ["Te", "2i", 0.2769, 0.8991, 0.3958], ["Te", "2i", 0.48, 0.4045, 0.3127], ["Cl", "2i", 0.3437, 0.7744, 0.0255]]}}, "notes_on_the_results": {"notes": ["DFT reaches this structure both by itself and after a learned potential has taken the relaxation's first steps. No distortion of lower symmetry was looked for, except any that an order of spins or orbitals brings, so the crystal may be unstable against one.", "With a gap as narrow as this crystal's, r²SCAN+rVV10 can put the wrong valley lowest, as it does in Ge.", "Through their 5 Te, Tc1 and Tc3 each share edges with 5 Tc, and corners with 3 Tc (Tc–Te–Tc 130 to 133°). Through its 4 Te and 1 Cl, Tc2 shares edges with 4 Tc, and corners with 2 Tc (Tc–Te–Tc 132 to 133°).", "The strongest bonds, judged by their lengths, form layers, and the shortest contact between those is Te–Cl at 3.31 Å.", "No moments survive from a start with parallel spins.", "The band gap is indirect, from Γ to the zone-boundary point k = (0, 0.5, 0.5). The least direct gap lies at Γ. Here k is in the reciprocal axes of the conventional cell.", "In r²SCAN+rVV10, a gap as narrow as this crystal's is often half the real one, or less."]}, "run_times": {"relaxation_and_ground_state": ["The learned potential PET-MAD, first guess at the structure, which DFT may not use (16 atoms): 18 s on 4 vCPUs (Intel Xeon).", "r²SCAN+rVV10 single point, 7 runs (16 atoms): from 6 s (36 k-points, light settings) to 20 s (96 k-points) on 16 vCPUs (Intel Xeon), summing to 94 s.", "r²SCAN+rVV10 relaxation, 4 runs (16 atoms): from 15 s (36 k-points, 4 steps) to 30 s (112 k-points, 4 steps) on 16 vCPUs (Intel Xeon), summing to 88 s.", "r²SCAN+rVV10 single point with band energies, 2 runs (16 atoms, 72 k-points): 16 s (bands at 29 k-points) and 82 s (bands at 202 k-points) on 16 vCPUs.", "r²SCAN+rVV10+SOC single point with band energies, 2 runs (16 atoms, 36 k-points): 29 s (bands at 14 k-points) and 41 s (with a search for the band edges over many further k-points) on 16 vCPUs (Intel Xeon).", "Together these used 95 vCPU-minutes."]}}